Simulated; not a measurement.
{"formula": "K2BaCeS4", "space_group": "Imma", "property": "electric field gradients and quadrupole couplings", "method": {"name": "r²SCAN+rVV10", "program": "dft", "known_error": "In our tests on 74 crystals, 83 quadrupole couplings of various elements lay typically 10% from the measured ones, and within 25% four times in five, though small ones can be far off."}, "notes": ["The gradients are for atoms at rest. Vzz is the tensor's principal value of largest size. A coupling is the size of eQVzz/h, for the isotope's tabulated quadrupole moment Q (Stone, IAEA, INDC(NDS)-0833, 2021). A site's number counts its element's sites in the structure's order.", "Spin–orbit coupling is left out, which can move the gradients at and beside Ce. In our tests it moved some heavy elements' by next to nothing, and Bi's in Bi₂Se₃ by over half.", "The remaining notes are on the crystal's structure and ground state.", "r²SCAN leaves the 4f electron of trivalent Ce at the Fermi level, which can make an insulator a metal. A partly filled 4f shell has several states in r²SCAN, and a calculation can end in one that is up to 0.1 eV per atom above the lowest."], "caution": "Some of these results are doubtful; see the notes after them.", "structure": {"cell": {"a": 8.514, "b": 8.906, "c": 12.368}, "sites": [["K", "4a", 0, 0, 0], ["K", "4c", 0.25, 0.25, 0.25], ["Ba", "4b", 0, 0, 0.5], ["Ce", "4d", 0.25, 0.25, 0.75], ["S", "8h", 0, 0.0417, 0.7492], ["S", "8i", 0.2471, 0.25, 0.5321]], "relaxed_in": "r²SCAN+rVV10", "starting_structure": "a calculated one from the Alexandria database"}, "values": {"sites": {"K1": {"Vzz_1e21_V_per_m2": -1.63, "asymmetry": 0.69, "Vzz_axis": "at 43° to its shortest bond (to S)", "isotope": "39K", "quadrupole_coupling_size_MHz": 2.37, "highest_NQR_line_MHz": 1.28}, "K2": {"Vzz_1e21_V_per_m2": -1.08, "asymmetry": 0.46, "Vzz_axis": "along b", "isotope": "39K", "quadrupole_coupling_size_MHz": 1.57, "highest_NQR_line_MHz": 0.812}, "Ba": {"Vzz_1e21_V_per_m2": -10.2, "asymmetry": 0.76, "isotope": "137Ba", "quadrupole_coupling_size_MHz": 58.2, "highest_NQR_line_MHz": 31.8}, "Ce": {"Vzz_1e21_V_per_m2": 10.4, "asymmetry": 0.93}, "S1": {"Vzz_1e21_V_per_m2": -3.07, "asymmetry": 0.03, "isotope": "33S", "quadrupole_coupling_size_MHz": 5.14, "highest_NQR_line_MHz": 2.57}, "S2": {"Vzz_1e21_V_per_m2": 2.16, "asymmetry": 0.58, "isotope": "33S", "quadrupole_coupling_size_MHz": 3.62, "highest_NQR_line_MHz": 1.91}}}, "ground_state": {"method": "r²SCAN+rVV10", "program": "dft", "energy_above_hull_meV_per_atom": 33, "magnetic_order": "none"}, "notes_on_the_results": {"notes": ["Where the asymmetry is near 1, Vzz's sign and axis say little.", "The remaining notes are on the crystal's structure and ground state.", "At its size, the gap in r²SCAN+rVV10 is typically 20 to 40% too narrow, by our tests, and can be under half the real one.", "Its Ce comes out tetravalent, with no moment, which is doubtful in a compound without N, O, F or Cl: in our tests Ce was trivalent in all 30 such compounds that had a gap and a measured structure, though most of their formulas ask for that. So the real crystal, if it exists, may have moments on Ce, and then a narrower gap or none, whatever the method's usual error."]}, "run_times": {"this_property": ["r²SCAN+rVV10 single point with electric field gradients (16 atoms, 108 k-points): 26 s on 16 vCPUs (Intel Xeon)."]}}